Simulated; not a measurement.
{"formula": "LaMgCu2", "space_group": "R-3m", "property": "plasma frequency and Fermi velocity", "method": {"name": "r²SCAN", "program": "The DFT code and BoltzTraP2 26.3.1", "known_error": "In our tests on 28 metals, its plasma frequencies missed the measured ones by 13% in the median and were mostly too high, most of all in the magnets Fe and FeSn, at 1.7 and 2.6 times the measured."}, "notes": ["BoltzTraP2 interpolated the bands from 627 irreducible k-points. The sums over the Fermi surface are at 300 K, without spin–orbit coupling. The plasma frequency is Drude's, unscreened. All electrons are taken to have one mean free path λ, which isn't calculated. Correlations that make electrons heavier are left out."], "structure": {"cell": {"a": 4.543, "c": 14.048}, "sites": [["La", "3a", 0, 0, 0], ["Mg", "3b", 0, 0, 0.5], ["Cu", "6c", 0, 0, 0.2046]], "relaxed_in": "r²SCAN", "starting_structure": "a calculated one from the Alexandria database"}, "values": {"plasma_frequency_eV": 4.98, "rms_fermi_velocity_1e5_m_per_s": 5.34, "resistivity_times_mean_free_path_1e-16_ohm_m2": 11.7, "lowest_plasma_frequency_eV": 3.21, "highest_plasma_frequency_eV": 5.66, "resistivity_times_mean_free_path_along_best_axis_1e-16_ohm_m2": 9.25, "resistivity_times_mean_free_path_along_worst_axis_1e-16_ohm_m2": 25.0}, "ground_state": {"method": "r²SCAN", "program": "dft", "energy_above_hull_meV_per_atom": 29, "magnetic_order": "none"}, "notes_on_the_results": {"notes": ["The plasma frequency is 5.66 eV in the ab plane and 3.21 along c, with a root mean square of 4.98. On their own k-mesh, these sums have 0.69 states per eV and atom at the Fermi level.", "The resistivity times λ is 9.25 × 10⁻¹⁶ Ω m² in the ab plane and 25.0 along c, with a harmonic mean of 11.7."]}, "run_times": {"this_property": ["r²SCAN single point with band energies, 5 runs (4 atoms, 675 k-points): from 8 s (bands at 94 k-points) to 19 s (bands at 627 k-points) on 4 vCPUs, summing to 68 s.", "BoltzTraP2, band interpolation and Boltzmann transport, 3 runs (4 atoms, 3 bands): from 6 s (94 irreducible k-points) to 9 s (627 irreducible k-points) on 4 vCPUs (AMD EPYC), summing to 21 s.", "Together these used 5.9 vCPU-minutes."]}}